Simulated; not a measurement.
{"formula": "CsBiO2", "space_group": "C2/c", "property": "Bader charges", "method": {"name": "r²SCAN, with Bader's analysis of the density", "program": "our DFT code", "known_error": "In our tests on over 100 crystals, our DFT code's and VASP's mean charges of an element differed by 0.01 e in the median, and by about 0.3 e at most, in perchlorates, where our DFT code's match a calculation with all the electrons."}, "notes": ["A Bader charge is not an oxidation state: in a salt it's usually smaller, and in an alloy it also counts how the atoms share the space.", "Our own script averages the atoms' charges, and gives any maximum of the density on a bond between two like atoms of a non-metal or metalloid to those atoms.", "The values leave out spin–orbit coupling."], "values": {"mean_charges_e": {"Cs": 0.84, "Bi": 1.69, "O": -1.26}, "mean_basin_volumes_Å3": {"Cs": 35.8, "Bi": 27.4, "O": 17.5}}, "structure": {"cell": {"a": 8.308, "b": 9.403, "c": 5.976, "beta": 122.69}, "sites": [["Cs", "4e", 0, 0.1417, 0.25], ["Bi", "4e", 0, 0.5869, 0.25], ["O", "8f", 0.1752, 0.4469, 0.208]], "relaxed_in": "r²SCAN", "starting_structure": "a calculated one from the Materials Project"}, "ground_state": {"method": "r²SCAN", "program": "our DFT code", "energy_above_hull_meV_per_atom": 0, "magnetic_order": "none"}, "notes_on_the_results": {"notes": ["The remaining notes are on the crystal's structure and ground state.", "Without spin–orbit coupling, a wide gap in r²SCAN of an oxide of Bi is typically within about 10% of the measured edge of absorption."]}, "run_times": {"this_property": ["Our DFT code, r²SCAN single point with Bader charges (8 atoms, 224 k-points): 9 s on 4 vCPUs (AMD EPYC)."]}}